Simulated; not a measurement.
{"formula": "C14H12ClNO2S", "space_group": "P-1", "property": "orbital make-up of the electronic states", "method": {"name": "r²SCAN+rVV10, with Löwdin's projections of the states", "program": "our DFT code", "known_error": "In our tests on 61 crystals, our DFT code and VASP agreed within 0.05 eV on a centre and 1 point on a share nine times in ten, but another choice of orbitals often changes a share by 10 to 60% of itself, and typically moves a centre by 0.1 eV, or by 0.3 for an early metal's d and 0.7 for a metal's p."}, "notes": ["Our DFT code projects the states on free atoms' orbitals, made orthogonal by Löwdin's method, and our own script averages over energy, so counts and shares are approximate.", "A shell's centre is the mean energy of the middle 80% of its filled states, over all its element's atoms, and its marks are the means around their 10% and 90% points. Its count includes its share of the bonds, so a formally empty shell has one too.", "Energies are from the valence-band top, and states are counted down to −12 eV. A shell may have gaps between its marks, so its centre is a mean and needn't be a level. Weight in a distant band can pull a mark far out, and the centre too.", "The shares of the highest filled and the lowest empty state are means over any states that are degenerate with them. Those within 0.3 eV can differ, since a flatter band nearby can outweigh that state.", "The rest of the states lies in shells that aren't named, such as most elements' outer s, or in no orbital, as between the atoms.", "The remaining notes are on the crystal's structure and ground state.", "In a crystal of molecules, the gap in r²SCAN+rVV10 was typically 35 to 45% narrower than by G₀W₀ in our tests."], "caution": "Some of these results are doubtful; see the notes after them.", "values": {"filled_shells": {"C 2p": {"electrons_per_atom": 2.7, "centre_eV": -5.16, "lower_mark_eV": -9.5, "upper_mark_eV": -1.1}, "H 1s": {"electrons_per_atom": 0.6, "centre_eV": -6.34, "lower_mark_eV": -10.2, "upper_mark_eV": -3.4}, "O 2p": {"electrons_per_atom": 4.7, "centre_eV": -4.61, "lower_mark_eV": -8.8, "upper_mark_eV": -1.4}, "N 2p": {"electrons_per_atom": 3.6, "centre_eV": -6.65, "lower_mark_eV": -10.9, "upper_mark_eV": -1.6}, "S 3p": {"electrons_per_atom": 3.9, "centre_eV": -3.1, "lower_mark_eV": -7.0, "upper_mark_eV": -0.3}, "Cl 3p": {"electrons_per_atom": 5.1, "centre_eV": -3.53, "lower_mark_eV": -6.8, "upper_mark_eV": -2.0}}, "shares_within_0.3_eV_of_the_valence_band_top_percent": {"C 2p": 58, "O 2p": 15, "S 3p": 14, "Cl 3p": 6, "N 2p": 5, "H 1s": 1, "the rest": 2}, "shares_within_0.3_eV_of_the_conduction_band_bottom_percent": {"C 2p": 76, "O 2p": 12, "H 1s": 3, "S 3p": 1, "N 2p": 1, "the rest": 7}, "shares_of_the_highest_filled_state_percent": {"C 2p": 55, "S 3p": 22, "O 2p": 11, "N 2p": 6, "Cl 3p": 3, "the rest": 2}, "shares_of_the_lowest_empty_state_percent": {"C 2p": 78, "O 2p": 10, "H 1s": 2, "S 3p": 1, "N 2p": 1, "the rest": 7}}, "structure": {"cell": {"a": 7.429, "b": 7.748, "c": 11.684, "alpha": 82.71, "beta": 74.93, "gamma": 78.23}, "sites": [["C", "2i", 0.0714, 0.2535, 0.0156], ["C", "2i", 0.1122, 0.3334, 0.1038], ["C", "2i", 0.2202, 0.1807, 0.9263], ["C", "2i", 0.191, 0.769, 0.3757], ["C", "2i", 0.1945, 0.9411, 0.326], ["C", "2i", 0.2146, 0.5681, 0.779], ["C", "2i", 0.2305, 0.7199, 0.4873], ["C", "2i", 0.2387, 0.0653, 0.3856], ["C", "2i", 0.276, 0.8436, 0.5469], ["C", "2i", 0.2791, 0.0153, 0.4957], ["C", "2i", 0.3015, 0.3415, 0.1003], ["C", "2i", 0.3275, 0.4788, 0.6676], ["C", "2i", 0.4072, 0.184, 0.9226], ["C", "2i", 0.4471, 0.2651, 0.0102], ["H", "2i", 0.0268, 0.4489, 0.2621], ["H", "2i", 0.0732, 0.7513, 0.9826], ["H", "2i", 0.159, 0.6725, 0.3279], ["H", "2i", 0.162, 0.9785, 0.2399], ["H", "2i", 0.2426, 0.1996, 0.3467], ["H", "2i", 0.3091, 0.8101, 0.6328], ["H", "2i", 0.3144, 0.1103, 0.5431], ["H", "2i", 0.3597, 0.3367, 0.6915], ["H", "2i", 0.4621, 0.5261, 0.6378], ["H", "2i", 0.469, 0.4178, 0.1773], ["H", "2i", 0.4078, 0.7292, 0.9914], ["H", "2i", 0.5202, 0.1245, 0.8524], ["O", "2i", 0.3304, 0.4254, 0.1866], ["O", "2i", 0.2998, 0.6121, 0.8454], ["N", "2i", 0.0249, 0.592, 0.8001], ["S", "2i", 0.2169, 0.4993, 0.5453], ["Cl", "2i", 0.168, 0.085, 0.814]], "relaxed_in": "r²SCAN+rVV10", "starting_structure": "a measured one from the Crystallography Open Database"}, "ground_state": {"method": "r²SCAN+rVV10", "program": "our DFT code", "energy_above_hull_meV_per_atom": 222, "magnetic_order": "none"}, "notes_on_the_results": {"notes": ["What a shell has below the lowest energy that is counted, as in the 2s bands of N, O and F, is left out, so its count can be short. That limit may run through a band here, so the marks and centres of H 1s and N 2p may depend on it.", "The remaining notes are on the crystal's structure and ground state.", "Its volume ends 7% smaller than in the measured structure from which it began. The calculation leaves out thermal and zero-point expansion."]}, "run_times": {"this_property": ["Our DFT code, r²SCAN+rVV10 single point with density of states (62 atoms, 48 k-points, 320-point k-mesh for the density of states): 2.6 min on 16 vCPUs (AMD EPYC)."]}}